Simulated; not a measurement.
{"formula": "Pd2ZrSn", "space_group": "Fm-3m", "property": "surface energy and work function", "of": {"face": "(1 1 0)", "termination": "Pd2ZrSn, with Pd2ZrSn at 2.33 Å beneath it as cut"}, "method": {"name": "r²SCAN on a slab", "program": "dft", "known_error": "In our r²SCAN tests, work functions were 0.2 eV too low on average and up to 0.7 (37 faces of 16 crystals), and five elements' mean surface energies within 21% of measurement; compounds' are untested."}, "notes": ["The surface stress is rough: in our test on one face of a metal, it went from 0.8 to 1.9 N/m with the mesh and the thickness.", "The cut breaks 13.0 Pd–Pd (3.30 Å), 13.0 Pd–Sn (2.85 Å), 13.0 Pd–Zr (2.85 Å) and 13.0 Zr–Sn (3.30 Å) bonds per nm², for the two new faces together.", "The slab is bare and stoichiometric. A learned potential (PET-OMat) chose its cut and starting positions, from which r²SCAN relaxed it, with its middle held. A reconstruction may have been missed, and no other thickness was tried.", "The values leave out spin–orbit coupling."], "structure": {"cell": {"a": 6.593}, "sites": [["Pd", "8c", 0.25, 0.25, 0.25], ["Zr", "4a", 0, 0, 0], ["Sn", "4b", 0.5, 0.5, 0.5]], "relaxed_in": "r²SCAN", "starting_structure": "a calculated one from the Materials Cloud three-dimensional crystals database, as copied in the data set Massive Atomic Diversity", "slab": {"atoms": 28, "thickness_A": 16.3, "surface_cell": {"a": 4.66, "b": 6.59, "gamma": 90.0}}}, "values": {"surface_energy_J_per_m2": 1.39, "work_function_eV": 4.12, "tensile_surface_stress_averaged_over_directions_N_per_m": 2.2, "outer_atoms_move_out_from_slab_middle_A": {"Pd": -0.15, "Zr": -0.02, "Sn": 0.06}}, "ground_state": {"method": "r²SCAN", "program": "dft", "energy_above_hull_meV_per_atom": 47, "magnetic_order": "none"}, "run_times": {"this_property": ["The learned potential PET-OMat, first guess at the structure, which DFT may not use (4 atoms): 10 s on 4 vCPUs (AMD EPYC).", "The learned potential PET-OMat, screening and relaxations of candidate slabs, 3 runs (at most 112 atoms): from 31 s (1 face) to 85 s (8 faces) on 16 vCPUs (AMD EPYC), summing to 2.6 min.", "r²SCAN relaxation in a fixed cell, 5 runs (cell with vacuum): from 20 s (16 atoms, 64 k-points, 6 steps) to 52 s (32 atoms, 40 k-points, 5 steps) on 16 vCPUs (AMD EPYC), summing to 3.2 min.", "r²SCAN single point, 6 runs: from 23 s (16 atoms, 144 k-points, cell with vacuum) to 57 s (8 atoms, 1,512 k-points) on 16 vCPUs (AMD EPYC), summing to 4.1 min.", "r²SCAN single point, 3 runs (4 atoms): from 32 s (2,592 k-points) to 62 s (3,024 k-points) on 4 vCPUs (AMD EPYC), summing to 2.2 min.", "Together these used 2.8 vCPU-hours.", "These runs were for 5 cuts of its faces together."]}}